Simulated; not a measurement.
{"formula": "GeAs4S8", "space_group": "F-43m", "property": "shifts of the vibrations at Γ with pressure", "method": {"name": "harmonic modes at Γ, from force constants by displacements in r²SCAN+rVV10, in cells with 2% less and more volume, with the shape and atoms relaxed", "program": "The DFT code, with our own scripts for the modes and their slopes", "known_error": "In our tests on 14 insulators without moments, half of 62 measured slopes, all under 10 cm⁻¹ per GPa, were met within 0.4, and nine in ten within 1.1."}, "notes": ["A Grüneisen parameter is −d ln ν/d ln V, and a slope is that times the frequency over the bulk modulus, both at zero pressure and 0 K.", "In our tests, two codes' Grüneisen parameters differed by up to 0.15 for lines above 170 cm⁻¹, and mostly by up to 0.4 for those from 90 to 150, and none under 90 was compared. For a line near 90 cm⁻¹ that pressure softens fast, they were −5.9 and −4.4.", "Polar modes are taken at their transverse frequencies."], "caution": "Some of these results are doubtful; see the notes after them.", "structure": {"cell": {"a": 10.504}, "sites": [["Ge", "4a", 0, 0, 0], ["As", "16e", 0.3854, 0.3854, 0.3854], ["S", "16e", 0.1218, 0.1218, 0.1218], ["S", "16e", 0.6163, 0.6163, 0.6163]], "relaxed_in": "r²SCAN+rVV10", "starting_structure": "a calculated one from the Open Quantum Materials Database"}, "values": {"highest_mode_slope_cm-1_per_GPa": 7.2, "highest_mode_gruneisen_parameter": 0.89, "least_gruneisen_parameter_of_modes_from_50_cm-1": 0.14, "modes": [{"frequency_cm-1": 51, "symmetry": "T1", "allowed_in": "neither Raman nor infrared", "gruneisen_parameter": 3.8, "slope_cm-1_per_GPa": 4.2, "kinetic_energy_and_motion": "As 95%"}, {"frequency_cm-1": 79, "symmetry": "E", "allowed_in": "Raman", "gruneisen_parameter": 3.2, "slope_cm-1_per_GPa": 5.5, "kinetic_energy_and_motion": "As 96%"}, {"frequency_cm-1": 97, "symmetry": "T2", "allowed_in": "Raman and infrared", "gruneisen_parameter": 2.3, "slope_cm-1_per_GPa": 4.8, "kinetic_energy_and_motion": "As 50%, Ge 31%, S 19%"}, {"frequency_cm-1": 113, "symmetry": "T1", "allowed_in": "neither Raman nor infrared", "gruneisen_parameter": 2.4, "slope_cm-1_per_GPa": 5.8, "kinetic_energy_and_motion": "S 100%"}, {"frequency_cm-1": 156, "symmetry": "T2", "allowed_in": "Raman and infrared", "gruneisen_parameter": 0.6, "slope_cm-1_per_GPa": 2.1, "kinetic_energy_and_motion": "S 67%, As 33%"}, {"frequency_cm-1": 168, "symmetry": "E", "allowed_in": "Raman", "gruneisen_parameter": 1.0, "slope_cm-1_per_GPa": 3.7, "kinetic_energy_and_motion": "S 96%"}, {"frequency_cm-1": 201, "symmetry": "T2", "allowed_in": "Raman and infrared", "gruneisen_parameter": 0.57, "slope_cm-1_per_GPa": 2.5, "kinetic_energy_and_motion": "S 45%, Ge 30%, As 25%"}, {"frequency_cm-1": 216, "symmetry": "T1", "allowed_in": "neither Raman nor infrared", "gruneisen_parameter": 0.45, "slope_cm-1_per_GPa": 2.1, "kinetic_energy_and_motion": "S 95%"}, {"frequency_cm-1": 224, "symmetry": "A1", "allowed_in": "Raman", "gruneisen_parameter": 0.36, "slope_cm-1_per_GPa": 1.8, "kinetic_energy_and_motion": "As 87%"}, {"frequency_cm-1": 236, "symmetry": "E", "allowed_in": "Raman", "gruneisen_parameter": 0.41, "slope_cm-1_per_GPa": 2.1, "kinetic_energy_and_motion": "S 100%"}, {"frequency_cm-1": 260, "symmetry": "T2", "allowed_in": "Raman and infrared", "gruneisen_parameter": 0.23, "slope_cm-1_per_GPa": 1.3, "kinetic_energy_and_motion": "S 89%"}, {"frequency_cm-1": 312, "symmetry": "A1", "allowed_in": "Raman", "gruneisen_parameter": 0.14, "slope_cm-1_per_GPa": 1.0, "kinetic_energy_and_motion": "S 87%"}, {"frequency_cm-1": 317, "symmetry": "T2", "allowed_in": "Raman and infrared", "gruneisen_parameter": 0.5, "slope_cm-1_per_GPa": 3.5, "kinetic_energy_and_motion": "S 64%, As 35%"}, {"frequency_cm-1": 370, "symmetry": "T2", "allowed_in": "Raman and infrared", "gruneisen_parameter": 1.08, "slope_cm-1_per_GPa": 8.7, "kinetic_energy_and_motion": "S 74%, Ge 26%; stretches Ge–S"}, {"frequency_cm-1": 374, "symmetry": "A1", "allowed_in": "Raman", "gruneisen_parameter": 0.89, "slope_cm-1_per_GPa": 7.2, "kinetic_energy_and_motion": "S 100%; stretches Ge–S"}], "bulk_modulus_GPa": 46}, "ground_state": {"method": "r²SCAN+rVV10", "program": "dft", "energy_above_hull_meV_per_atom": 78, "magnetic_order": "none"}, "notes_on_the_results": {"notes": ["Its harmonic spectrum, by frozen waves, has a mode of 21i cm⁻¹ at X, so the crystal may distort at 0 K, and all of this is for the undistorted structure.", "The remaining notes are on the crystal's structure and ground state.", "At its size, the gap in r²SCAN+rVV10 is typically 20 to 40% too narrow, by our tests, and can be under half the real one."]}, "run_times": {"this_property": ["r²SCAN+rVV10 relaxation in a fixed cell, 3 runs (13 atoms, 5×5×5 k-mesh): from 10 s (4 steps) to 12 s (5 steps) on 16 vCPUs (AMD EPYC), summing to 32 s.", "r²SCAN+rVV10 finite-difference Γ-point phonons with their ground state, 3 runs (13 atoms, 4×4×4 k-mesh): 29 to 39 s each on 16 vCPUs (AMD EPYC), summing to 97 s.", "Together these used 34 vCPU-minutes."]}}